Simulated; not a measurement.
{"series": "Selective deposition: each co-reactant on bare Ru(0001)", "what_changes": "the co-reactant", "about": "These values are gathered from the members' own records, and the series may have further members that aren't given here. A pair of members is compared in the methods that have both. The methods disagree on it if two put it in opposite orders, each by more than any stated margin, and it's otherwise too close to tell if one is within that margin. Signs are counted likewise. A percentage is null where the mean size is within the margin. Agreement between methods doesn't show that they're right.", "quantities": [{"quantity": "the whole molecule's adsorption energy, in eV", "methods_and_checks": ["Plane-wave PAW DFT on slabs in the DFT code. Learned potentials proposed the structures, r²SCAN+rVV10 converged them, and any other method is a single point on those. Energies have no zero-point terms. The fastest of the searched reactions is taken for each member, by transition-state theory at 250 °C and 10 Pa, so its sort can change along the series. No rate can exceed the gas's collisions with a site. A star marks what is bound to the surface, and an amorphous face is one small patch, whose sites may not be typical. A product can fall back until its by-product leaves, or until a further step uses it up, which is assumed to take a second. An H atom that splits off an arriving molecule on a metal is assumed not to return. This method's transition states missed our check against measurements: r²SCAN+rVV10 put 18 of 19, mostly of small molecules on silicon and metals, lower against the gas than experiments do, and was off by 0.38 eV on average (76% of their mean size, or 3.7 decades in a rate at 250 °C), and rev-vdW-DF2 by 0.30 eV (59%). A second check judged r²SCAN+rVV10's mean errors by pass marks that we fixed beforehand. Its measurements are mostly of small molecules, and its desorptions mostly of weakly bound ones, near 200 K. The 55 free-energy barriers to desorption from metals were 22% off, mostly too high, which passes, but is no better than guessing one value for all (rev-vdW-DF2 was 30% off, mostly too low, and misses). Without Au and Ag r²SCAN+rVV10's error is 32%, which would miss. The 31 on bare oxides and graphite were 18% off, which passes (rev-vdW-DF2 was 29% off, and misses). The 20 prefactors of desorption were 1.5 decades off, mostly too high, which only just passes, but is no better than guessing one value for all. The 16 free-energy barriers to a first reaction on metals were 26% off, mostly too low, which misses (rev-vdW-DF2 was 26% off, mostly too low, and misses). The 14 free-energy barriers to a layer's decomposition on metals were 51% off, mostly too high, which misses, and is no better than guessing one value for all (rev-vdW-DF2 was 50% off, and misses). The worst was four times too high, in a perfect layer that left its fragments no free site, and 3 more layers gave no value. The 10 chances that a precursor reacts at a collision were 4.2 decades off, too high in 8, which misses, and is no better than guessing one value for all (rev-vdW-DF2 was 4.0 decades off, too high in 8, and misses). About half of those references are our estimates from the dose that saturates a face, whereas the calculation is for its best site. The 12 chances that H₂ or CH₄ reacts at a collision with a metal were 1.6 decades off, too high in 12, which passes (rev-vdW-DF2 was 1.0 decades off, too high in 10, and passes). The 43 full layers' densities were 27% off, which misses. On metals the outcome was right for 42 of 43 molecules that react on heating, and 18 of 27 that leave whole, which misses. Another 5 of its slowest cases hadn't ended. No rate was checked for a precursor of Mo, Ru or Hf, on a native oxide, or for any precursor on a layer. These are calculated steps on ideal slabs, and no forecast of whether or where a film grows, even where the methods agree. A rule that we built on such steps called 22 of 50 published cases of selective deposition rightly (44%), where always saying “no selectivity” gets 25."], "members": [{"member": "H₂ [hydrogen]", "note": "The bound molecule has a bond far longer than in the gas (H–H, by 28%), so it's only loosely called whole.", "r²SCAN+rVV10": -0.68, "rev-vdW-DF2": -0.51, "optB88-vdW": -0.43}, {"member": "NH₃ [ammonia]", "r²SCAN+rVV10": -1.3, "rev-vdW-DF2": -1.18, "optB88-vdW": -1.15}], "agreement": {"margin": 0.03, "all methods": {"on_each_member's_sign": {"agree": 2, "disagree": 0}, "on_each_pair's_order": {"agree": 1, "disagree": 0}}, "rev-vdW-DF2 against r²SCAN+rVV10": {"on_each_member's_sign": {"agree": 2, "disagree": 0}, "on_each_pair's_order": {"agree": 1, "disagree": 0}, "mean_difference": 0.145, "mean_absolute_difference_as_percent_of_the_mean_size": 14.6, "mean_absolute_difference_in_changes_between_members_as_percent_of_their_mean_size": 8.1}, "optB88-vdW against r²SCAN+rVV10": {"on_each_member's_sign": {"agree": 2, "disagree": 0}, "on_each_pair's_order": {"agree": 1, "disagree": 0}, "mean_difference": 0.2, "mean_absolute_difference_as_percent_of_the_mean_size": 20.2, "mean_absolute_difference_in_changes_between_members_as_percent_of_their_mean_size": 16.1}}}, {"quantity": "the energy of the fastest reaction's top, from the reactants, in eV", "methods_and_checks": ["Plane-wave PAW DFT on slabs in the DFT code. Learned potentials proposed the structures, r²SCAN+rVV10 converged them, and any other method is a single point on those. Energies have no zero-point terms. The fastest of the searched reactions is taken for each member, by transition-state theory at 250 °C and 10 Pa, so its sort can change along the series. No rate can exceed the gas's collisions with a site. A star marks what is bound to the surface, and an amorphous face is one small patch, whose sites may not be typical. A product can fall back until its by-product leaves, or until a further step uses it up, which is assumed to take a second. An H atom that splits off an arriving molecule on a metal is assumed not to return. This method's transition states missed our check against measurements: r²SCAN+rVV10 put 18 of 19, mostly of small molecules on silicon and metals, lower against the gas than experiments do, and was off by 0.38 eV on average (76% of their mean size, or 3.7 decades in a rate at 250 °C), and rev-vdW-DF2 by 0.30 eV (59%). A second check judged r²SCAN+rVV10's mean errors by pass marks that we fixed beforehand. Its measurements are mostly of small molecules, and its desorptions mostly of weakly bound ones, near 200 K. The 55 free-energy barriers to desorption from metals were 22% off, mostly too high, which passes, but is no better than guessing one value for all (rev-vdW-DF2 was 30% off, mostly too low, and misses). Without Au and Ag r²SCAN+rVV10's error is 32%, which would miss. The 31 on bare oxides and graphite were 18% off, which passes (rev-vdW-DF2 was 29% off, and misses). The 20 prefactors of desorption were 1.5 decades off, mostly too high, which only just passes, but is no better than guessing one value for all. The 16 free-energy barriers to a first reaction on metals were 26% off, mostly too low, which misses (rev-vdW-DF2 was 26% off, mostly too low, and misses). The 14 free-energy barriers to a layer's decomposition on metals were 51% off, mostly too high, which misses, and is no better than guessing one value for all (rev-vdW-DF2 was 50% off, and misses). The worst was four times too high, in a perfect layer that left its fragments no free site, and 3 more layers gave no value. The 10 chances that a precursor reacts at a collision were 4.2 decades off, too high in 8, which misses, and is no better than guessing one value for all (rev-vdW-DF2 was 4.0 decades off, too high in 8, and misses). About half of those references are our estimates from the dose that saturates a face, whereas the calculation is for its best site. The 12 chances that H₂ or CH₄ reacts at a collision with a metal were 1.6 decades off, too high in 12, which passes (rev-vdW-DF2 was 1.0 decades off, too high in 10, and passes). The 43 full layers' densities were 27% off, which misses. On metals the outcome was right for 42 of 43 molecules that react on heating, and 18 of 27 that leave whole, which misses. Another 5 of its slowest cases hadn't ended. No rate was checked for a precursor of Mo, Ru or Hf, on a native oxide, or for any precursor on a layer. These are calculated steps on ideal slabs, and no forecast of whether or where a film grows, even where the methods agree. A rule that we built on such steps called 22 of 50 published cases of selective deposition rightly (44%), where always saying “no selectivity” gets 25."], "members": [{"member": "H₂ [hydrogen]", "note": "H₂ → H* + H*. The bound molecule has a bond far longer than in the gas (H–H, by 28%), so it's only loosely called whole.", "r²SCAN+rVV10": -0.66, "rev-vdW-DF2": -0.48, "optB88-vdW": -0.38}, {"member": "NH₃ [ammonia]", "note": "NH₃ → NH₂* + H*.", "r²SCAN+rVV10": -0.06, "rev-vdW-DF2": 0.02, "optB88-vdW": 0.1}], "agreement": {"margin": 0.03, "all methods": {"on_each_member's_sign": {"agree": 1, "disagree": 1}, "on_each_pair's_order": {"agree": 1, "disagree": 0}}, "rev-vdW-DF2 against r²SCAN+rVV10": {"on_each_member's_sign": {"agree": 1, "disagree": 0, "too_close_to_tell": 1}, "on_each_pair's_order": {"agree": 1, "disagree": 0}, "mean_difference": 0.13, "mean_absolute_difference_as_percent_of_the_mean_size": 36.1, "mean_absolute_difference_in_changes_between_members_as_percent_of_their_mean_size": 16.7}, "optB88-vdW against r²SCAN+rVV10": {"on_each_member's_sign": {"agree": 1, "disagree": 1}, "on_each_pair's_order": {"agree": 1, "disagree": 0}, "mean_difference": 0.22, "mean_absolute_difference_as_percent_of_the_mean_size": 61.1, "mean_absolute_difference_in_changes_between_members_as_percent_of_their_mean_size": 20.0}}}, {"quantity": "the fastest reaction's barrier from the bound molecule, in eV", "methods_and_checks": ["Plane-wave PAW DFT on slabs in the DFT code. Learned potentials proposed the structures, r²SCAN+rVV10 converged them, and any other method is a single point on those. Energies have no zero-point terms. The fastest of the searched reactions is taken for each member, by transition-state theory at 250 °C and 10 Pa, so its sort can change along the series. No rate can exceed the gas's collisions with a site. A star marks what is bound to the surface, and an amorphous face is one small patch, whose sites may not be typical. A product can fall back until its by-product leaves, or until a further step uses it up, which is assumed to take a second. An H atom that splits off an arriving molecule on a metal is assumed not to return. This method's transition states missed our check against measurements: r²SCAN+rVV10 put 18 of 19, mostly of small molecules on silicon and metals, lower against the gas than experiments do, and was off by 0.38 eV on average (76% of their mean size, or 3.7 decades in a rate at 250 °C), and rev-vdW-DF2 by 0.30 eV (59%). A second check judged r²SCAN+rVV10's mean errors by pass marks that we fixed beforehand. Its measurements are mostly of small molecules, and its desorptions mostly of weakly bound ones, near 200 K. The 55 free-energy barriers to desorption from metals were 22% off, mostly too high, which passes, but is no better than guessing one value for all (rev-vdW-DF2 was 30% off, mostly too low, and misses). Without Au and Ag r²SCAN+rVV10's error is 32%, which would miss. The 31 on bare oxides and graphite were 18% off, which passes (rev-vdW-DF2 was 29% off, and misses). The 20 prefactors of desorption were 1.5 decades off, mostly too high, which only just passes, but is no better than guessing one value for all. The 16 free-energy barriers to a first reaction on metals were 26% off, mostly too low, which misses (rev-vdW-DF2 was 26% off, mostly too low, and misses). The 14 free-energy barriers to a layer's decomposition on metals were 51% off, mostly too high, which misses, and is no better than guessing one value for all (rev-vdW-DF2 was 50% off, and misses). The worst was four times too high, in a perfect layer that left its fragments no free site, and 3 more layers gave no value. The 10 chances that a precursor reacts at a collision were 4.2 decades off, too high in 8, which misses, and is no better than guessing one value for all (rev-vdW-DF2 was 4.0 decades off, too high in 8, and misses). About half of those references are our estimates from the dose that saturates a face, whereas the calculation is for its best site. The 12 chances that H₂ or CH₄ reacts at a collision with a metal were 1.6 decades off, too high in 12, which passes (rev-vdW-DF2 was 1.0 decades off, too high in 10, and passes). The 43 full layers' densities were 27% off, which misses. On metals the outcome was right for 42 of 43 molecules that react on heating, and 18 of 27 that leave whole, which misses. Another 5 of its slowest cases hadn't ended. No rate was checked for a precursor of Mo, Ru or Hf, on a native oxide, or for any precursor on a layer. These are calculated steps on ideal slabs, and no forecast of whether or where a film grows, even where the methods agree. A rule that we built on such steps called 22 of 50 published cases of selective deposition rightly (44%), where always saying “no selectivity” gets 25."], "members": [{"member": "H₂ [hydrogen]", "note": "H₂ → H* + H*. The bound molecule has a bond far longer than in the gas (H–H, by 28%), so it's only loosely called whole.", "r²SCAN+rVV10": 0.02, "rev-vdW-DF2": 0.03, "optB88-vdW": 0.04}, {"member": "NH₃ [ammonia]", "note": "NH₃ → NH₂* + H*.", "r²SCAN+rVV10": 1.23, "rev-vdW-DF2": 1.2, "optB88-vdW": 1.25}], "agreement": {"margin": 0.03, "all methods": {"on_each_member's_sign": {"agree": 1, "disagree": 0, "too_close_to_tell": 1}, "on_each_pair's_order": {"agree": 1, "disagree": 0}}, "rev-vdW-DF2 against r²SCAN+rVV10": {"on_each_member's_sign": {"agree": 1, "disagree": 0, "too_close_to_tell": 1}, "on_each_pair's_order": {"agree": 1, "disagree": 0}, "mean_difference": -0.01, "mean_absolute_difference_as_percent_of_the_mean_size": 3.2, "mean_absolute_difference_in_changes_between_members_as_percent_of_their_mean_size": 3.3}, "optB88-vdW against r²SCAN+rVV10": {"on_each_member's_sign": {"agree": 1, "disagree": 0, "too_close_to_tell": 1}, "on_each_pair's_order": {"agree": 1, "disagree": 0}, "mean_difference": 0.02, "mean_absolute_difference_as_percent_of_the_mean_size": 3.2, "mean_absolute_difference_in_changes_between_members_as_percent_of_their_mean_size": 0.0}}}, {"quantity": "the fastest reaction's effective free-energy barrier G at 250 °C and 10 Pa, in eV, such that its rate for a site is (kT/h) exp(−G/kT)", "methods_and_checks": ["Plane-wave PAW DFT on slabs in the DFT code. Learned potentials proposed the structures, r²SCAN+rVV10 converged them, and any other method is a single point on those. Energies have no zero-point terms. The fastest of the searched reactions is taken for each member, by transition-state theory at 250 °C and 10 Pa, so its sort can change along the series. No rate can exceed the gas's collisions with a site. A star marks what is bound to the surface, and an amorphous face is one small patch, whose sites may not be typical. A product can fall back until its by-product leaves, or until a further step uses it up, which is assumed to take a second. An H atom that splits off an arriving molecule on a metal is assumed not to return. This method's transition states missed our check against measurements: r²SCAN+rVV10 put 18 of 19, mostly of small molecules on silicon and metals, lower against the gas than experiments do, and was off by 0.38 eV on average (76% of their mean size, or 3.7 decades in a rate at 250 °C), and rev-vdW-DF2 by 0.30 eV (59%). A second check judged r²SCAN+rVV10's mean errors by pass marks that we fixed beforehand. Its measurements are mostly of small molecules, and its desorptions mostly of weakly bound ones, near 200 K. The 55 free-energy barriers to desorption from metals were 22% off, mostly too high, which passes, but is no better than guessing one value for all (rev-vdW-DF2 was 30% off, mostly too low, and misses). Without Au and Ag r²SCAN+rVV10's error is 32%, which would miss. The 31 on bare oxides and graphite were 18% off, which passes (rev-vdW-DF2 was 29% off, and misses). The 20 prefactors of desorption were 1.5 decades off, mostly too high, which only just passes, but is no better than guessing one value for all. The 16 free-energy barriers to a first reaction on metals were 26% off, mostly too low, which misses (rev-vdW-DF2 was 26% off, mostly too low, and misses). The 14 free-energy barriers to a layer's decomposition on metals were 51% off, mostly too high, which misses, and is no better than guessing one value for all (rev-vdW-DF2 was 50% off, and misses). The worst was four times too high, in a perfect layer that left its fragments no free site, and 3 more layers gave no value. The 10 chances that a precursor reacts at a collision were 4.2 decades off, too high in 8, which misses, and is no better than guessing one value for all (rev-vdW-DF2 was 4.0 decades off, too high in 8, and misses). About half of those references are our estimates from the dose that saturates a face, whereas the calculation is for its best site. The 12 chances that H₂ or CH₄ reacts at a collision with a metal were 1.6 decades off, too high in 12, which passes (rev-vdW-DF2 was 1.0 decades off, too high in 10, and passes). The 43 full layers' densities were 27% off, which misses. On metals the outcome was right for 42 of 43 molecules that react on heating, and 18 of 27 that leave whole, which misses. Another 5 of its slowest cases hadn't ended. No rate was checked for a precursor of Mo, Ru or Hf, on a native oxide, or for any precursor on a layer. These are calculated steps on ideal slabs, and no forecast of whether or where a film grows, even where the methods agree. A rule that we built on such steps called 22 of 50 published cases of selective deposition rightly (44%), where always saying “no selectivity” gets 25."], "members": [{"member": "H₂ [hydrogen]", "note": "H₂ → H* + H*. In r²SCAN+rVV10 that rate is 10^5.2 s⁻¹. By r²SCAN+rVV10 at 250 °C its H could return within a second, so its rate holds only if that H is carried off. The bound molecule has a bond far longer than in the gas (H–H, by 28%), so it's only loosely called whole.", "r²SCAN+rVV10": 0.81, "rev-vdW-DF2": 0.81, "optB88-vdW": 0.81}, {"member": "NH₃ [ammonia]", "note": "NH₃ → NH₂* + H*. In r²SCAN+rVV10 that rate is 10^1.8 s⁻¹.", "r²SCAN+rVV10": 1.16, "rev-vdW-DF2": 1.19, "optB88-vdW": 1.26}], "agreement": {"margin": 0.05, "all methods": {"on_each_member's_sign": {"agree": 2, "disagree": 0}, "on_each_pair's_order": {"agree": 1, "disagree": 0}}, "rev-vdW-DF2 against r²SCAN+rVV10": {"on_each_member's_sign": {"agree": 2, "disagree": 0}, "on_each_pair's_order": {"agree": 1, "disagree": 0}, "mean_difference": 0.015, "mean_absolute_difference_as_percent_of_the_mean_size": 1.5, "mean_absolute_difference_in_changes_between_members_as_percent_of_their_mean_size": 8.6}, "optB88-vdW against r²SCAN+rVV10": {"on_each_member's_sign": {"agree": 2, "disagree": 0}, "on_each_pair's_order": {"agree": 1, "disagree": 0}, "mean_difference": 0.05, "mean_absolute_difference_as_percent_of_the_mean_size": 5.1, "mean_absolute_difference_in_changes_between_members_as_percent_of_their_mean_size": 28.6}}}]}